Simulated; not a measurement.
{"formula": "Y10Ge3Si3", "space_group": "P-62m", "property": "plasma frequency and Fermi velocity", "method": {"name": "r²SCAN", "program": "The DFT code and BoltzTraP2 26.3.1", "known_error": "In our tests on 28 metals, its plasma frequencies missed the measured ones by 13% in the median and were mostly too high, most of all in the magnets Fe and FeSn, at 1.7 and 2.6 times the measured."}, "notes": ["BoltzTraP2 interpolated the bands from 780 irreducible k-points. The sums over the Fermi surface are at 300 K, without spin–orbit coupling. The plasma frequency is Drude's, unscreened. All electrons are taken to have one mean free path λ, which isn't calculated. Correlations that make electrons heavier are left out."], "structure": {"cell": {"a": 8.475, "c": 6.421}, "sites": [["Y", "3f", 0.2433, 0, 0], ["Y", "3g", 0.7569, 0, 0.5], ["Y", "4h", "1/3", "2/3", 0.2523], ["Ge", "3f", 0.6064, 0, 0], ["Si", "3g", 0.3934, 0, 0.5]], "relaxed_in": "r²SCAN", "starting_structure": "a calculated one from the Materials Project"}, "values": {"plasma_frequency_eV": 1.63, "rms_fermi_velocity_1e5_m_per_s": 2.23, "resistivity_times_mean_free_path_1e-16_ohm_m2": 44.4, "lowest_plasma_frequency_eV": 1.62, "highest_plasma_frequency_eV": 1.64, "resistivity_times_mean_free_path_along_best_axis_1e-16_ohm_m2": 38.7, "resistivity_times_mean_free_path_along_worst_axis_1e-16_ohm_m2": 47.9}, "ground_state": {"method": "r²SCAN", "program": "dft", "energy_above_hull_meV_per_atom": 0, "magnetic_order": "none"}, "notes_on_the_results": {"notes": ["The plasma frequency is 1.64 eV in the ab plane and 1.62 along c, with a root mean square of 1.63. On their own k-mesh, these sums have 0.51 states per eV and atom at the Fermi level.", "The resistivity times λ is 47.9 × 10⁻¹⁶ Ω m² in the ab plane and 38.7 along c, with a harmonic mean of 44.4."]}, "run_times": {"this_property": ["r²SCAN single point with band energies, 9 runs (16 atoms, 150 k-points): from 9 s (bands at 35 k-points) to 71 s (bands at 780 k-points) on 16 vCPUs (AMD EPYC), summing to 5.3 min.", "BoltzTraP2, band interpolation and Boltzmann transport, 5 runs (16 atoms, 7 bands): from 3 s (35 irreducible k-points) to 7 s (780 irreducible k-points) on 4 vCPUs (AMD EPYC), summing to 20 s.", "Together these used 86 vCPU-minutes."]}}